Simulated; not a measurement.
{"formula": "C25H34O3", "space_group": "P1", "property": "spin–orbit splittings at the band edges", "method": {"name": "r²SCAN with spin–orbit coupling", "program": "dft", "known_error": "In our tests on 11 semiconductors with no atom heavier than tellurium, r²SCAN's split-off energies were typically 5% under the measured ones (in Carrier and Wei, arXiv:cond-mat/0403409), while its gaps are usually too narrow, and its spin splittings have had only one test against measurement (Sakano et al., arXiv:1205.3005)."}, "notes": ["The bands, and so the gap, were made self-consistent with spin–orbit coupling, with no atom moved.", "Coordinates of k are in the reciprocal axes of the conventional cell.", "The remaining notes are on the crystal's structure and ground state.", "In a crystal of molecules, the gap in r²SCAN+rVV10 was typically 35 to 45% narrower than by G₀W₀ in our tests."], "structure": {"cell": {"a": 6.083, "b": 6.738, "c": 13.559, "alpha": 81.52, "beta": 77.27, "gamma": 70.8}, "sites": [["C", "1a", 0, 0, 0], ["C", "1a", -0.0179, 0.4858, 0.523], ["C", "1a", 0.0412, 0.2242, 0.8381], ["C", "1a", 0.1046, 0.8569, 0.4379], ["C", "1a", 0.1652, 0.0302, 0.9008], ["C", "1a", 0.1744, 0.4733, 0.9144], ["C", "1a", 0.2365, 0.4876, 0.4948], ["C", "1a", 0.387, 0.3556, 0.5675], ["C", "1a", 0.4628, 0.1303, 0.581], ["C", "1a", 0.4543, 0.5218, 0.1346], ["C", "1a", 0.4737, 0.4224, 0.6363], ["C", "1a", 0.5535, 0.0644, 0.144], ["C", "1a", 0.5917, 0.078, 0.6561], ["C", "1a", 0.5966, 0.5355, 0.0302], ["C", "1a", 0.6038, 0.3723, 0.2082], ["C", "1a", 0.7374, 0.1587, 0.1626], ["C", "1a", 0.7564, 0.9869, 0.3461], ["C", "1a", 0.7659, 0.4765, 0.2375], ["C", "1a", 0.8029, 0.3926, 0.997], ["C", "1a", 0.8313, 0.6093, 0.8269], ["C", "1a", 0.8367, 0.6493, 0.4572], ["C", "1a", 0.8872, 0.004, 0.2364], ["C", "1a", 0.9065, 0.1943, 0.0621], ["C", "1a", 0.9002, 0.8182, 0.4118], ["C", "1a", 0.958, 0.4251, 0.895], ["H", "1a", 0.0435, 0.0501, 0.2366], ["H", "1a", 0.0619, 0.213, 0.0841], ["H", "1a", 0.0881, 0.8626, 0.0467], ["H", "1a", 0.1174, 0.6151, 0.9548], ["H", "1a", 0.1568, 0.2485, 0.7663], ["H", "1a", 0.2182, 0.891, 0.8582], ["H", "1a", 0.2823, 0.3466, 0.9593], ["H", "1a", 0.2888, 0.4982, 0.8424], ["H", "1a", 0.329, 0.0449, 0.9157], ["H", "1a", 0.3093, 0.434, 0.4183], ["H", "1a", 0.2995, 0.4733, 0.1331], ["H", "1a", 0.4237, 0.0248, 0.5395], ["H", "1a", 0.381, 0.6794, 0.1626], ["H", "1a", 0.4133, 0.0724, 0.2109], ["H", "1a", 0.4709, 0.1495, 0.0799], ["H", "1a", 0.4635, 0.5762, 0.6539], ["H", "1a", 0.4819, 0.3409, 0.2768], ["H", "1a", 0.5272, 0.6741, 0.981], ["H", "1a", 0.6334, 0.8995, 0.1276], ["H", "1a", 0.5895, 0.9558, 0.3492], ["H", "1a", 0.6844, 0.9307, 0.6927], ["H", "1a", 0.6722, 0.5868, 0.8115], ["H", "1a", 0.6706, 0.6335, 0.4483], ["H", "1a", 0.66, 0.6204, 0.2743], ["H", "1a", 0.7123, 0.1369, 0.3792], ["H", "1a", 0.78, 0.7597, 0.8604], ["H", "1a", 0.8496, 0.9669, 0.9816], ["H", "1a", 0.8776, 0.3743, 0.2896], ["H", "1a", 0.8862, 0.2002, 0.8189], ["H", "1a", 0.8817, 0.5222, 0.1704], ["H", "1a", 0.9522, 0.6199, 0.7548], ["H", "1a", 0.9134, 0.5126, 0.6034], ["H", "1a", 0.9522, 0.8471, 0.2083], ["H", "1a", 0.9769, 0.329, 0.5137], ["O", "1a", 0.1446, 1.0252, 0.4199], ["O", "1a", 0.2486, 0.7006, 0.4909], ["O", "1a", 0.6002, 0.2545, 0.6908]], "relaxed_in": "r²SCAN+rVV10", "starting_structure": "a measured one from the Crystallography Open Database"}, "values": {"r²SCAN_gap_without_the_coupling_eV": 3.18, "r²SCAN_gap_with_the_coupling_eV": 3.18, "valence_top_at": "Γ", "conduction_bottom_at": "near k = (0.5, 0, 0.33)", "valence_spin_splitting_meV": 0, "valence_spin_splitting_coefficient_α_eV_Å": "under 0.05", "conduction_spin_splitting_meV": 0, "conduction_spin_splitting_coefficient_α_eV_Å": "under 0.05"}, "ground_state": {"method": "r²SCAN+rVV10", "program": "dft", "energy_above_hull_meV_per_atom": 138, "magnetic_order": "none"}, "notes_on_the_results": {"notes": ["Without the coupling, neither edge is a threefold level that lies clear of the other bands, so no split-off energy is given.", "Spins at the valence edge: the band's two branches lie within 1 meV of each other. Near Γ they have no splitting that is linear in k, or one with a coefficient under 0.05 eV Å.", "Spins at the conduction edge: the band's two branches lie within 1 meV of each other. Near the zone-boundary point k = (0.5, 0, 0.5) they have no splitting that is linear in k, or one with a coefficient under 0.05 eV Å.", "The remaining notes are on the crystal's structure and ground state.", "Its volume ends 6% smaller than in the measured structure from which it began. The calculation leaves out thermal and zero-point expansion."]}, "run_times": {"this_property": ["r²SCAN single point, 2 runs (62 atoms): 14 s (24 k-points) and 24 s (90 k-points) on 16 vCPUs.", "r²SCAN single point with band energies, 2 runs (62 atoms, 24 k-points): 27 s (bands at 28 k-points) and 87 s (bands at 87 k-points) on 16 vCPUs (Intel Xeon).", "r²SCAN+SOC single point with band energies (62 atoms, 24 k-points, with a search for the band edges over many further k-points): 2.4 min on 16 vCPUs (Intel Xeon).", "Together these used 79 vCPU-minutes."]}}